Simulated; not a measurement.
{"molecule": "MnI3", "what": "How manganese triiodide ionises, takes up an electron and breaks into ions, in the gas", "formula": "I3Mn", "about": "Each species is calculated as one molecule in vacuum, in its lowest form found. Molecules are chosen to fill series, and some have never been made.", "series": ["The ions of MI3, in the gas", "The ions of MnX3, in the gas", "The ions of MnIₙ, in the gas", "Ions by the loss of I from MI3, in the gas", "Ions by the loss of X from MnX3, in the gas", "Ions by the loss of I from MnIₙ, in the gas"], "method": {"program": "PySCF 2.15.1, with density fitting. Our own code converges most of its orbitals, by direct minimisation, moves the atoms, and does some of its sums in a faster order.", "structures": "Relaxed in ωB97X-D3(BJ) and def2-TZVP (def2-SVP on C and H past 12 atoms), with core potentials beyond Kr, and with diffuse s and p functions for an anion. Differences of its forces gave the harmonic vibrations. Hirshfeld's charges and spins rest on spherical, spin-restricted Hartree–Fock atoms in their ground configurations, with fractional fillings.", "search": "A neutral's shapes, conformers and spins were searched with the learned potential OrbMol-v2, and then with DFT. Each ion was relaxed in its likely spins, first in def2-SVP, from the neutral's structure, from forms that the potential proposed and, with up to 8 atoms, from stretched and bent ones. It's the lowest form that any start reached, even if its bonds changed. Other isomers weren't searched for, and may lie lower. For MnI2⁺, a low form with other bonds that the search had passed over was then tried in ωB97M-V. Whatever its spin, such a further form is given only if, with the shared terms, it's over 0.05 eV below the first in ωB97M-V, and below it in another functional too.", "energies": "Differences of single points on those structures, with all electrons and scalar relativity (X2C), in x2c-TZVPPall with diffuse s, p and d functions (on H, x2c-TZVPall with a diffuse s). Each electronic state is the lowest found in ωB97X-D3(BJ), and the other methods start from it. Open shells are unrestricted, and so is a singlet where that was found to lower it. The main method is ωB97M-V, whose VV10 term is added after convergence, and B2GP-PLYP is a double hybrid. Each species has the spin that is lowest in ωB97M-V, unless all three other functionals put another lower. PBE0, and r²SCAN more so, tend to spread a hole or an extra electron too widely, which makes such ions too stable. An anion counts only if it holds its electron, in ωB97M-V and at its own structure, since the energy of one that doesn't depends on the basis.", "CCSD(T)": "On BHandHLYP's determinant of the same state, in x2c-QZVPPall with diffuse s to f functions (on H, x2c-TZVPPall with diffuse s and p). The empty orbitals are cut to the natural ones with fillings over about 10⁻⁴, and MP2 adds the rest. The valence is correlated, with the outer core of groups 1 to 12 and the filled d shell of groups 13 and 14. It isn't extrapolated to a complete basis.", "shared_terms": "Every method's value includes the same spin–orbit shift, from two-component X2C with Boettger's screening, in a split-valence basis, with 30% exact and 70% non-collinear Slater exchange, whose spin part is scaled where a transition metal's spin would otherwise change. In tests that scaling itself lowered a state by up to 0.14 eV (2% of an ionisation energy), and which states had it isn't recorded. The shift can also miss much of a degenerate level's lowering, which matters most in small radicals of heavy metals. Adiabatic values and thresholds are for 0 K, with the same unscaled zero-point energies. Vertical ones have none. An affinity is positive where the anion lies below the neutral.", "neutrals_whose_search_was_refined_in_PBE0-D3(BJ)_in_dft": ["MnI3", "MnI2"]}, "checks_against_measurements": ["On 24 measured vertical ionisation energies of transition metals' compounds (d⁰ and d¹⁰ halides and oxides, metallocenes and two carbonyls), ωB97M-V is off by a mean of 0.22 eV (2.3%), which passes the limit of 5% that was set beforehand, as do its trends. It had no case like this one, so this counts as unchecked.", "On 23 measured adiabatic ionisation energies of transition metals' compounds (small oxides, carbonyls, Cp compounds and three monofluorides), ωB97M-V is off by a mean of 0.22 eV (2.9%), which passes the limit of 5% that was set beforehand, as do its trends. It had no case like this one, so this counts as unchecked.", "On 36 measured adiabatic electron affinities of transition metals' compounds (mostly oxides and carbonyls, with only two halides), ωB97M-V is off by a mean of 0.20 eV (9.8%), which passes the limit of 12% that was set beforehand, as do its trends. It had no case like this one, so this counts as unchecked.", "On 14 measured vertical detachment energies (two thirds of them of metal halides' closed-shell anions), ωB97M-V is off by a mean of 0.13 eV (2.7%), but that is too few to judge. It gave no value for 1 more. Its mean signed error is -2.0%, and its largest is 0.22 eV. Its differences between related molecules are 17% off, and 5 of the 5 that are clearly not zero have the right sign. The other methods' mean errors are PBE0-D3(BJ) 11.1% on 14, r²SCAN-D4 15.0% on 14, B2GP-PLYP-D3(BJ) 5.4% on 14, CCSD(T) 1.2% on 14.", "On 16 measured thresholds of dissociative ionisation (of halomethanes, three hydrides and three carbonyls), ωB97M-V is off by a mean of 0.25 eV (2.1%), which passes the limit of 3% that was set beforehand, as do its trends. It had no case like this one, so this counts as unchecked.", "Vertical affinities and the other thresholds have no check of their own."], "check_of_the_search": "120 of these molecules, of up to 25 atoms, were drawn at random and calculated again from other starts, with twice the search. Of 63 main-group ones, 59 kept their ionisation energies and adiabatic affinity within 0.05 eV (about 0.5% of an ionisation energy), and in 1 a value changed by over 0.2 eV or only one search found the ion. Of 57 with a transition metal, 54 kept their ionisation energies and adiabatic affinity within 0.05 eV (about 0.5% of an ionisation energy), and in none a value changed by over 0.2 eV or only one search found the ion.", "check_in_a_second_code": "Psi4 1.11 repeated ωB97M-V's single points for 56 small molecules drawn at random, from its own first guess and with no search for the electronic state. Of 99 adiabatic ionisation energies and affinities, 88 agree within 0.02 eV (about 0.2% of an ionisation energy, or 1% of an affinity), and 9 differ by over 0.1 eV. In 8 of those Psi4's total energies are the higher, as they would be if it stopped in a higher state. The median difference is 0.3 meV. ", "doubts": ["ωB97X-D3(BJ)'s bonds from iodine to heavy atoms are often 1 to 2% shorter than PBE0-D3(BJ)'s, and probably too short and stiff. We estimate that this lowers every method's vertical affinity and detachment energy by about 0.05 eV for each iodine, and by up to 0.3 eV (10 to 17%) in SnI4.", "Some of these results are doubtful; see the notes after them."], "ionisation": {"vertical_ionisation_energy": {"eV": {"ωB97M-V": 9.23, "PBE0-D3(BJ)": 8.97, "r²SCAN-D4": 8.77, "B2GP-PLYP-D3(BJ)": 9.2, "CCSD(T)": 9.2}, "agreement": "They agree on its sign, and span 0.46 eV (5% of ωB97M-V's)."}, "adiabatic_ionisation_energy": {"the_ion_is": "rearranged", "eV": {"ωB97M-V": 8.56, "PBE0-D3(BJ)": 8.54, "r²SCAN-D4": 8.66, "B2GP-PLYP-D3(BJ)": 8.49, "CCSD(T)": 8.42}, "agreement": "They agree on its sign, and span 0.24 eV (3% of ωB97M-V's).", "of_which_eV": {"zero-point": 0.0, "spin–orbit": -0.01}}, "the_ion's_relaxation_from_the_neutral's_structure_in_ωB97M-V_eV": -0.66, "the_orbital_that_is_emptied_in_ωB97M-V": {"percent_on": {"I 5p": 93, "Mn 3d": 6}, "rms_radius_Å": 2.3, "without_that_electron_it_is_a": "quartet"}, "notes": ["MnI3⁺ has 1 new I–I contact at a bonding distance (2.66 Å).", "A spectrum is unlikely to show the adiabatic value, since that form is so unlike the neutral, and a barrier may lie between them.", "In the search's def2-SVP, the lowest form with the neutral's bonds is a quartet 0.4 eV higher, which may not be a minimum."]}, "attachment": {"vertical_electron_affinity": {"eV": {"ωB97M-V": 3.4, "PBE0-D3(BJ)": 3.25, "r²SCAN-D4": 3.15, "B2GP-PLYP-D3(BJ)": 3.31, "CCSD(T)": 3.38}, "agreement": "They agree on its sign, and span 0.25 eV (7% of ωB97M-V's).", "of_which_eV": {"spin–orbit": -0.06}}, "adiabatic_electron_affinity": {"eV": {"ωB97M-V": 4.59, "PBE0-D3(BJ)": 4.38, "r²SCAN-D4": 4.31, "B2GP-PLYP-D3(BJ)": 4.51, "CCSD(T)": 4.62}, "agreement": "They agree on its sign, and span 0.31 eV (7% of ωB97M-V's).", "of_which_eV": {"zero-point": 0.0, "spin–orbit": -0.06}}, "anion's_vertical_detachment_energy": {"eV": {"ωB97M-V": 4.83, "PBE0-D3(BJ)": 4.4, "r²SCAN-D4": 4.09, "B2GP-PLYP-D3(BJ)": 4.69, "CCSD(T)": 4.79}, "agreement": "They agree on its sign, and span 0.74 eV (15% of ωB97M-V's).", "of_which_eV": {"spin–orbit": -0.31}}, "the_ion's_relaxation_from_the_neutral's_structure_in_ωB97M-V_eV": -1.19, "the_extra_electron's_orbital_in_the_relaxed_anion_in_ωB97M-V": {"percent_on": {"I 5p": 86, "Mn 3d": 13}, "rms_radius_Å": 2.8, "without_that_electron_it_is_a": "quintet"}}, "breaking": {"a_threshold_is": "The least energy that an electron has to bring, for two parts at rest in their lowest forms. An ion can appear later than that, since no barrier or rate of breaking is calculated, and attachment happens only at the molecule's resonances, which aren't calculated either. A negative threshold means that the step gives out energy. To break a bond into neutrals or an ion pair, an electron usually has to excite the molecule first, which can take several eV more than the energy given. Only the breaks that are listed were calculated, and another, such as one within a ligand or the loss of H2 or HX, may need less.", "breaks": [{"parts": [{"species": "MnI2", "name": "manganese diiodide", "spins": {"MnI2": "sextet", "MnI2⁺": "quintet", "MnI2⁻": "quintet"}, "in_ωB97M-V_eV": {"adiabatic ionisation energy": 9.36, "adiabatic electron affinity": 1.83}}, {"species": "I", "name": "iodine atom", "spins": {"I": "doublet", "I⁺": "triplet", "I⁻": "singlet"}, "in_ωB97M-V_eV": {"adiabatic ionisation energy": 10.32, "adiabatic electron affinity": 2.92}}], "thresholds": [{"bond dissociation energy at 0 K": "MnI3 → MnI2 + I", "eV": {"ωB97M-V": 0.72, "PBE0-D3(BJ)": 0.92, "r²SCAN-D4": 1.01, "B2GP-PLYP-D3(BJ)": 0.81, "CCSD(T)": 0.67}, "agreement": "They agree on its sign, and span 0.34 eV (47% of ωB97M-V's).", "of_which_eV": {"zero-point": -0.01, "spin–orbit": -0.24}}, {"dissociative ionisation": "e⁻ + MnI3 → MnI2⁺ + I + 2 e⁻", "eV": {"ωB97M-V": 10.08, "PBE0-D3(BJ)": 10.04, "r²SCAN-D4": 9.96, "B2GP-PLYP-D3(BJ)": 10.14, "CCSD(T)": 10.04}, "agreement": "They agree on its sign, and span 0.18 eV (2% of ωB97M-V's).", "of_which_eV": {"zero-point": -0.02, "spin–orbit": -0.57}, "dissociation_energy_of_MnI3⁺_into_these_in_ωB97M-V_eV": 1.53}, {"dissociative ionisation": "e⁻ + MnI3 → MnI2 + I⁺ + 2 e⁻", "eV": {"ωB97M-V": 11.05, "PBE0-D3(BJ)": 11.29, "r²SCAN-D4": 11.39, "B2GP-PLYP-D3(BJ)": 11.08, "CCSD(T)": 10.92}, "agreement": "They agree on its sign, and span 0.47 eV (4% of ωB97M-V's).", "of_which_eV": {"zero-point": -0.01, "spin–orbit": -0.45}, "dissociation_energy_of_MnI3⁺_into_these_in_ωB97M-V_eV": 2.49}, {"dissociative attachment": "e⁻ + MnI3 → MnI2⁻ + I", "eV": {"ωB97M-V": -1.11, "PBE0-D3(BJ)": -0.59, "r²SCAN-D4": -0.48, "B2GP-PLYP-D3(BJ)": -0.64, "CCSD(T)": -0.85}, "agreement": "They agree on its sign, and span 0.63 eV (57% of ωB97M-V's).", "of_which_eV": {"zero-point": -0.02, "spin–orbit": -0.23}, "dissociation_energy_of_MnI3⁻_into_these_in_ωB97M-V_eV": 3.48}, {"dissociative attachment": "e⁻ + MnI3 → MnI2 + I⁻", "eV": {"ωB97M-V": -2.2, "PBE0-D3(BJ)": -2.04, "r²SCAN-D4": -1.99, "B2GP-PLYP-D3(BJ)": -2.11, "CCSD(T)": -2.27}, "agreement": "They agree on its sign, and span 0.28 eV (13% of ωB97M-V's).", "of_which_eV": {"zero-point": -0.01, "spin–orbit": 0.06}, "dissociation_energy_of_MnI3⁻_into_these_in_ωB97M-V_eV": 2.39}, {"ion pair": "e⁻ + MnI3 → MnI2⁺ + I⁻ + e⁻", "eV": {"ωB97M-V": 7.16, "PBE0-D3(BJ)": 7.07, "r²SCAN-D4": 6.95, "B2GP-PLYP-D3(BJ)": 7.23, "CCSD(T)": 7.1}, "agreement": "They agree on its sign, and span 0.28 eV (4% of ωB97M-V's).", "of_which_eV": {"zero-point": -0.02, "spin–orbit": -0.27}}]}], "notes": ["In ωB97M-V the lowest dissociative ionisation here is e⁻ + MnI3 → MnI2⁺ + I + 2 e⁻, at 10.08 eV. It's the lowest in the other methods too.", "In ωB97M-V the lowest dissociative attachment here is e⁻ + MnI3 → MnI2 + I⁻, at -2.20 eV. It's the lowest in the other methods too."]}, "structures": [{"species": "MnI3", "spin": "quintet", "⟨S²⟩_in_ωB97M-V": 6.9, "in_ωB97X-D3(BJ)": {"parts": [{"part": "Mn", "count": 1, "Hirshfeld_charge_e": 0.3, "Hirshfeld_spin": 4.59}, {"part": "I", "count": 2, "distances_Å": {"Mn–I": 2.614}, "Hirshfeld_charge_e": -0.03, "Hirshfeld_spin": -0.36}, {"part": "I", "count": 1, "distances_Å": {"Mn–I": 2.511}, "Hirshfeld_charge_e": -0.24, "Hirshfeld_spin": 0.14}], "angles_degrees": {"I–Mn–I": [76, 142]}, "zero_point_energy_eV": 0.052, "harmonic_wavenumbers_cm⁻¹": "36 57 84 149 182 327", "atoms_Å": "Mn 0.000 0.000 0.000; I 1.230 -0.723 -2.190; I 0.729 2.254 -1.104; I -1.193 -0.933 2.002"}}, {"species": "MnI3⁺", "spin": "sextet", "⟨S²⟩_in_ωB97M-V": 8.77, "spins_relaxed": ["doublet", "quartet", "sextet"], "starts_relaxed": {"by the learned potential": 26, "by DFT": 14}, "in_ωB97X-D3(BJ)": {"parts": [{"part": "Mn", "count": 1, "Hirshfeld_charge_e": 0.42, "Hirshfeld_spin": 4.67}, {"part": "I", "count": 2, "distances_Å": {"Mn–I": 2.777}, "Hirshfeld_charge_e": 0.32, "Hirshfeld_spin": 0.08}, {"part": "I", "count": 1, "distances_Å": {"Mn–I": 2.444}, "Hirshfeld_charge_e": -0.07, "Hirshfeld_spin": 0.18}], "angles_degrees": {"I–Mn–I": [57, 150, 153]}, "zero_point_energy_eV": 0.053, "harmonic_wavenumbers_cm⁻¹": "21 34 108 109 239 343", "atoms_Å": "Mn 0.000 0.000 0.000; I 1.334 -0.409 -2.401; I 1.051 2.081 -1.518; I -1.175 -0.789 1.993"}}, {"species": "MnI3⁻", "spin": "sextet", "⟨S²⟩_in_ωB97M-V": 8.76, "spins_relaxed": ["doublet", "quartet", "sextet"], "starts_relaxed": {"by the learned potential": 26, "by DFT": 9}, "in_ωB97X-D3(BJ)": {"parts": [{"part": "Mn", "count": 1, "Hirshfeld_charge_e": 0.2, "Hirshfeld_spin": 4.64}, {"part": "I", "count": 3, "distances_Å": {"Mn–I": 2.61}, "Hirshfeld_charge_e": -0.4, "Hirshfeld_spin": 0.12}], "angles_degrees": {"I–Mn–I": [120]}, "zero_point_energy_eV": 0.051, "harmonic_wavenumbers_cm⁻¹": "41 43 78 133 260 261", "atoms_Å": "Mn 0.000 0.000 0.000; I 1.042 -1.509 -1.857; I -0.006 2.594 -0.287; I -1.016 -1.092 2.142"}}], "notes_on_the_results": {"doubts": ["The spin–orbit shift, which is only rough for a transition metal's ions, is 0.57 eV for e⁻ + MnI3 → MnI2⁺ + I + 2 e⁻ (and over 0.3 eV for the anion's vertical detachment energy and 1 more threshold).", "In ωB97M-V, MnI3 is a mixture of spins (⟨S²⟩ is 6.90, against 6.00 for a pure quintet), and no energy is corrected for that.", "The septet of MnI2⁺ lies too close to its quintet to be sure of its spin.", "In ωB97M-V, MnI2⁺ is a mixture of spins (⟨S²⟩ is 6.93, against 6.00 for a pure quintet), and no energy is corrected for that.", "In the reference determinant of B2GP-PLYP-D3(BJ), MnI2⁻ is a mixture of spins (⟨S²⟩ is 6.56, against 6.00 for a pure quintet), which makes B2GP-PLYP-D3(BJ) less sure.", "In ωB97M-V, MnI3⁺ at the neutral's structure is a mixture of spins (⟨S²⟩ is 5.45, against 3.75 for a pure quartet), and no energy is corrected for that.", "The run of MnI3⁺ at the neutral's structure with spin–orbit coupling didn't converge in its own spin, so its values lack that shift.", "In ωB97M-V, MnI3 at the anion's structure is a mixture of spins (⟨S²⟩ is 6.60, against 6.00 for a pure quintet), and no energy is corrected for that."]}, "run_times": ["ωB97X-D3(BJ) relaxations of a neutral species, with its vibrations, and its single points in four functionals and with spin–orbit coupling, and its ions at that structure, its Hartree–Fock orbitals and its dipole in small fields, in PySCF (4 atoms): 2,061 s on 8 vCPUs (AMD EPYC).", "CCSD(T) in a quadruple-zeta basis, in PySCF, 6 runs (4 atoms): 468 to 1,236 s each on 16 vCPUs (AMD EPYC).", "search over the ions' shapes, conformers and spins, with the learned potential OrbMol-v2, 2 runs (3 to 4 atoms): 16 to 23 s each on 4 vCPUs (AMD EPYC).", "ωB97X-D3(BJ) relaxations of a cation, with its vibrations, and its single points in four functionals and with spin–orbit coupling, in PySCF (4 atoms): 1,122 s on 8 vCPUs (AMD EPYC).", "ωB97X-D3(BJ) relaxations of an anion, with its vibrations, and its single points in four functionals and with spin–orbit coupling, in PySCF (4 atoms): 1,217 s on 8 vCPUs (AMD EPYC).", "ωB97X-D3(BJ) relaxations of a neutral species, with its vibrations, and its single points in four functionals and with spin–orbit coupling, and its ions at that structure, its Hartree–Fock orbitals and its dipole in small fields, in PySCF, 2 runs (1 to 3 atoms): 43 to 621 s each on 4 vCPUs (AMD EPYC).", "CCSD(T) in a quadruple-zeta basis, in PySCF, 7 runs (3 atoms): 190 to 538 s each on 8 vCPUs (AMD EPYC, Intel Xeon).", "ωB97X-D3(BJ) relaxations of a cation, with its vibrations, and its single points in four functionals and with spin–orbit coupling, in PySCF, 3 runs (1 to 3 atoms): 61 to 657 s each on 4 vCPUs (AMD EPYC).", "ωB97X-D3(BJ) relaxations of an anion, with its vibrations, and its single points in four functionals and with spin–orbit coupling, in PySCF, 2 runs (1 to 3 atoms): 39 to 926 s each on 4 vCPUs (AMD EPYC).", "CCSD(T) in a quadruple-zeta basis, in PySCF, 3 runs (1 atoms): 11 to 45 s each on 4 vCPUs (AMD EPYC)."]}